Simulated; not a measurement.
{"formula": "KUO3", "space_group": "Pm-3m", "property": "relaxed structure and formation energy", "method": {"name": "r²SCAN+U (U = 1 eV on uranium)", "program": "dft", "known_error": "On oxides and halides of Ce and uranium in our tests, it missed measured formation enthalpies by 0.04 eV per atom on average."}, "notes": ["A learned potential took the relaxation's first steps, and DFT finished it. No distortion of lower symmetry was looked for, except any that an order of spins or orbitals brings, so the crystal may be unstable against one.", "The values with spin–orbit coupling rest on a further run, with no atom moved and the spins started along c. All the others leave it out.", "The hull is built from a list of measured and predicted phases of these elements, in the same method. Most of those were relaxed by a learned potential and then loosely by DFT, which in a few left the potential's cell as it was.", "The energies of the metals with a U, and of O₂, F₂ and Cl₂, each have a shift that is fitted to measured formation enthalpies.", "The formation energy is relative to bcc K, uranium's fitted energy and O₂'s fitted energy.", "Our list of phases has no other structure of this formula, so none was compared.", "The relaxed crystal is itself among the listed phases, one from the Materials Project.", "The moments on uranium are the spins alone, without the orbital moment, which opposes the spin and is usually as large or larger. The real moments on uranium, and their order, may be quite different, or they may vanish.", "Uranium has no stable isotope, so this crystal is radioactive.", "Its gap is called direct or indirect in the zone of the magnetic cell, which is twice as large as the crystal's primitive cell and folds its bands.", "The formation energy isn't corrected for spin–orbit coupling.", "In our tests on UO₂, CeO₂ and CeF₃, the gap in r²SCAN+U was about 1 to 3 eV too narrow (against the measured gaps in Chen and Kaltsoyannis, J. Phys. Chem. C 126, 11426, 2022; Lukens et al., Chemical Science, 2023; and Itoh et al., Journal of Luminescence, 2009).", "With spin–orbit coupling a gap in r²SCAN+U is usually too narrow, so it needn't be nearer the real one than the gap without.", "r²SCAN+U can choose the wrong magnetic order, or give one to a crystal that really has none."], "caution": "Some of these results are doubtful; see the notes after them.", "structure": {"cell": {"a": 4.308}, "sites": [["K", "1a", 0, 0, 0], ["U", "1b", 0.5, 0.5, 0.5], ["O", "3c", 0, 0.5, 0.5]], "relaxed_in": "r²SCAN+U (U = 1 eV on uranium)", "before_relaxation": {"source": "a calculated one from the Materials Project", "space_group": "Pm-3m", "cell": {"a": 4.299}, "sites": [["K", "1a", 0, 0, 0], ["U", "1b", 0.5, 0.5, 0.5], ["O", "3c", 0, 0.5, 0.5]]}}, "values": {"formation_energy_eV_per_atom": -3.177, "energy_above_hull_meV_per_atom": 0, "band_gap_eV": 2.45, "gap_is_direct": false, "least_direct_gap_eV": 2.46, "density_g_per_cm3": 6.75, "volume_Å3_per_atom": 15.99, "magnetic_order": "antiferromagnetic", "kind_of_order_is_decided_in_this_method": true, "net_moment_μB_per_formula_unit": 0.0, "band_gap_with_spin_orbit_eV": 2.01, "dimensions_of_bonding": 3, "is_polar": false, "nearest_neighbours_Å": {"U–O": 2.15, "K–O": 3.05}, "neighbours": {"K": "12 O at 3.05 Å [KO₁₂ cuboctahedron]", "U": "6 O at 2.15 Å [UO₆ octahedron]", "O": "2 U at 2.15 Å (180° apart) and 4 K at 3.05 Å"}, "shortest_distances_of_other_pairs_Å": {"K–U": 3.73}, "lowest_mixture_of_other_formulas": [{"formula": "K4U3O10", "space_group": "I4/mmm", "share_of_atoms": 0.85, "formation_energy_eV_per_atom": -3.011, "structure_is_from": "Alexandria"}, {"formula": "UO2", "space_group": "Cmce", "share_of_atoms": 0.15, "formation_energy_eV_per_atom": -3.696, "structure_is_from": "our own calculations"}], "energy_above_that_mixture_meV_per_atom": -64}, "measured": ["The measured magnetic order is antiferromagnetic, in a G-type pattern, at low temperature (quoted by Bes et al., Journal of Synchrotron Radiation, 2022).", "The measured ordered moment of its U atoms is about 0.2 μB, at a low temperature, by neutron diffraction, on a powder (Berghe et al., Journal of Solid State Chemistry, 2004). In U the orbital moment opposes the spin and is often the larger, so the measured moment can't be compared with a calculated spin, and any nearness of the two is chance.", "The measured Néel temperature is about 17 K, by magnetic susceptibility (quoted by Bes et al., Journal of Synchrotron Radiation, 2022).", "The measured valence of the f ion is 5.00, by x-ray absorption spectroscopy (quoted by Bes et al., Journal of Synchrotron Radiation, 2022).", "A real order can be non-collinear, or repeat over a longer distance than any of the few arrangements that are calculated.", "An ordered moment that is measured by neutrons includes the orbital part, and in an antiferromagnet is lowered by zero-point fluctuations of the spins, while a calculated one is the spin within a sphere.", "Measured: formation enthalpy -1522.9 kJ/mol, or -3.1568 eV/atom (powder, 298.15 K, solution calorimetry).", "Measured: formation enthalpy -1522.9 kJ/mol (powder, 298.15 K, solution calorimetry)."], "notes_on_the_results": {"notes": ["Through its 6 O, U shares corners with 6 U (U–O–U 180°). That count leaves out K.", "Occupations of the f shells' natural orbitals, out of 1 for each spin, with U = 1 eV on uranium: U, majority 1.00, 0.23 × 3, 0.08 × 3 and minority 0.17 × 3, 0.08 × 3, 0.00. These 5f orbitals are found without spin–orbit coupling, which would mix them, so the real states are combinations of them.", "The electrons with a U may settle in several states, and this is the lowest that a search found in this cell."]}, "run_times": {"relaxation_and_ground_state": ["r²SCAN+U single point, 14 runs: from 3 s (5 atoms, 5×5×5 k-mesh, light settings) to 18 s (10 atoms, 6×6×6 k-mesh, spin-polarised) on 4 vCPUs (AMD EPYC), summing to 1.8 min.", "r²SCAN+U search for the lowest filling of the orbitals, 2 runs (spin-polarised, light settings): 4 s (10 atoms, 16 k-points) and 11 s (5 atoms, 32 k-points) on 4 vCPUs (AMD EPYC).", "r²SCAN+U relaxation (5 atoms, 108 k-points, spin-polarised, 5 steps): 11 s on 4 vCPUs (AMD EPYC).", "r²SCAN+U single point with band energies, 3 runs (10 atoms, spin-polarised): from 12 s (6×6×6 k-mesh, bands at 33 k-points) to 20 s (6×6×6 k-mesh, bands at 12 k-points) on 4 vCPUs (AMD EPYC), summing to 46 s.", "r²SCAN+U+SOC single point with band energies (10 atoms, 4×4×4 k-mesh, bands at 10 k-points): 73 s on 4 vCPUs (AMD EPYC).", "r²SCAN+U+SOC single point with band energies (10 atoms, 4×4×4 k-mesh, with a search for the band edges over many further k-points): 59 s on 16 vCPUs (AMD EPYC).", "Together these used 32 vCPU-minutes."]}}